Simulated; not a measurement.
{"formula": "Nb14RuPd", "space_group": "Cmmm", "property": "electric field gradients and quadrupole couplings", "method": {"name": "r²SCAN", "program": "dft", "known_error": "In our tests on 74 crystals, 83 quadrupole couplings of various elements lay typically 10% from the measured ones, and within 25% four times in five, though small ones can be far off."}, "caution": "Some of these results are doubtful; see the notes after them.", "structure": {"cell": {"a": 6.566, "b": 9.325, "c": 9.126}, "sites": [["Nb", "2a", 0, 0, 0], ["Nb", "2b", 0.5, 0, 0], ["Nb", "4e", 0.25, 0.25, 0], ["Nb", "4f", 0.25, 0.25, 0.5], ["Nb", "8n", 0, 0.2483, 0.2549], ["Nb", "8o", 0.2571, 0, 0.2563], ["Ru", "2c", 0.5, 0, 0.5], ["Pd", "2d", 0, 0, 0.5]], "relaxed_in": "r²SCAN", "starting_structure": "a calculated one from the Alexandria database"}, "values": {"sites": null}, "ground_state": {"method": "r²SCAN", "program": "dft", "energy_above_hull_meV_per_atom": 24, "magnetic_order": "none"}, "notes_on_the_results": {"notes": ["The gradients are for atoms at rest. Vzz is the tensor's principal value of largest size, in 10²¹ V/m², and η its asymmetry. C_Q is the size of eQVzz/h, for ⁹³Nb, which has spin 9/2 and Q = −320 mb (Stone, IAEA, INDC(NDS)-0833, 2021). A site's number counts its element's sites in the structure's order. None is given as a value, since a gradient at Nb didn't settle.", "At Nb1, Vzz = +1.59 along a and η = 0.33, so ⁹³Nb has C_Q = 12.3 MHz and its highest NQR line at 2.04 MHz. A coarser mesh of k-points changes it by 10%.", "The gradient at Nb2 didn't settle, since its Vzz of about −0.31 changes by 0.33 on a coarser mesh of k-points.", "At Nb3, Vzz = −1.38 at 19° to its shortest bond (to Nb) and η = 0.67, so ⁹³Nb has C_Q = 10.7 MHz and its highest NQR line at 1.72 MHz. A coarser mesh of k-points changes it by 9%.", "At Nb4, Vzz = −1.62 at 64° to its shortest bond (to Nb) and η = 0.16, so ⁹³Nb has C_Q = 12.6 MHz and its highest NQR line at 2.09 MHz. A coarser mesh of k-points changes it by 5%.", "At Nb5, Vzz = +4.40 at 47° to its shortest bond (to Nb) and η = 0.70, so ⁹³Nb has C_Q = 34.0 MHz and its highest NQR line at 5.43 MHz.", "At Nb6, Vzz = −1.34 along its bonds to Nb and Ru and η = 0.22, so ⁹³Nb has C_Q = 10.3 MHz and its highest NQR line at 1.72 MHz. A coarser mesh of k-points changes it by 24%.", "By Löwdin's projections, Nb1's d orbitals hold 4.30 electrons, and dxy + dx²−y² − (dxz + dyz)/2 − dz² is −0.01, with z along the axis of Vzz; Nb4's d orbitals hold 4.25 electrons, and dxy + dx²−y² − (dxz + dyz)/2 − dz² is +0.12, with z along the axis of Vzz; Nb5's d orbitals hold 4.40 electrons, and dxy + dx²−y² − (dxz + dyz)/2 − dz² is 0.00, with z along the axis of Vzz. These counts move charge from anions to cations, so they compare only between sites with like neighbours, and to about 0.03 electron. A positive imbalance makes Vzz more positive, but uneven p orbitals, which aren't counted, often outweigh it.", "Vzz at other sites: Ru +11.6, Pd +5.81 (with η = 0.91, so of unsure sign).", "At another element's site that isn't called unsure, a coarser mesh of k-points may change the gradient by up to a quarter, or by 0.04 × 10²¹ V/m² where it is small."]}, "run_times": {"this_property": ["r²SCAN single point with electric field gradients, 2 runs (16 atoms): 13 s (360 k-points) and 23 s (847 k-points) on 16 vCPUs (AMD EPYC).", "r²SCAN single point (16 atoms, 800 k-points): 43 s on 16 vCPUs (AMD EPYC).", "Together these used 21 vCPU-minutes."]}}